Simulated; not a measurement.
{"material": "amorphous SiO₂/largely crystalline HfO₂ with an oxide layer of 50% Na and 50% Tc, at 10.9×10¹⁴ cations/cm²", "family": "thinner and thicker dipole layers between amorphous silica and largely crystalline hafnia", "design": {"dopant": "Na", "codopant": "Tc", "share": 50, "cations": 12}, "added_cations_1e14_per_cm2": {"Na": 5.44, "Tc": 5.44}, "method": "Learned potentials made this structure. NEP89 quenched the two films, and PET-MAD relaxed them, and then, with every mass set to 25 u, melted the middle of the stack at 5000 K, held it at 3200 K for 4.5 ps, cooled it to 1400 K in 9 ps and then to 100 K, and relaxed it. r²SCAN at 500 eV (PAW, Γ point, dipole correction) then relaxed it for up to 12 steps, towards 0.12 eV/Å. Atoms tagged 0 stayed where the potentials put them, and those tagged 2 moved as one body. The undoped stacks' and crystalline oxides' values were calculated beforehand in the DFT code, with the same PAW files. A threshold shift is the vacuum step of a blank, which is the same stack with a layer of HfO₂, less this stack's. In trials with Tc alone, at eight cations a cell, no chain of bonds joined the silica to the hafnia in 8 of 11 cells. The shift of such a cell is that of two separate faces with the oxide between them, and not of a bonded gate stack. The blank's layer has as many cations as this one. What HSE06 adds to the blank is taken from a blank with eight. No cell was tested for whether bonds still join the silica to the hafnia.", "check_against_measurements": "At this dose the method failed its check. With La, Al and Y, mean shifts from the blank were 0.37 V off, where predicting no shift gives 0.29, though the three came out in the measured order. From the stack with no layer, which wasn't the check's zero, they were 0.20 V off. The measured values were interpolated or scaled from other doses, and the other elements and quantities are unchecked at this one. No measured shift was compared for Na. No measured shift was compared for Tc.", "limits": "There is no silicon channel, gate metal or fixed charge, and the layer was put at the interface by hand. The potentials have no explicit long-range electrostatics. PET-MAD's energies favour large dipoles more than r²SCAN's do, so it probably exaggerates differences between layers. The slab's free faces can set its gap. The melt's height is fixed by an assumed volume for each oxide, which the added thickness mostly repeats.", "note": "This is one small glass. Its step scatters from glass to glass by 0.6 to 1.2 V, depending on the layer, so only the mean of many is a prediction. A state's shares are as the DFT code divides it among the atoms, and another division would give other shares.", "zero_of_the_shifts": "The blank only adds HfO₂ to HfO₂, which should shift nothing, yet its vacuum step lies 0.41 ± 0.05 V from that of the stack with no layer, for an unknown cause. So the zero of these shifts is unsure by about that much, and those from the blank were mostly more negative than the measured ones.", "r2SCAN": {"vacuum_step_hafnia_less_silica_eV": 0.163, "slab_gap_eV": 1.43, "highest_filled_state_shares": {"O": 0.93, "Si": 0.03, "Hf": 0.0, "Tc": 0.0, "Na": 0.04}, "lowest_empty_state_shares": {"O": 0.49, "Si": 0.0, "Hf": 0.02, "Tc": 0.48, "Na": 0.0}, "threshold_shift_V": -1.939, "largest_force_left_eV_per_angstrom": 0.115, "dopants": {"Na": {"effective_coordination_number": 3.7, "oxygen_bond_angstrom": 2.359, "share_of_its_oxygens_on_Si": 0.29, "share_of_its_oxygens_on_Hf": 0.52}, "Tc": {"effective_coordination_number": 4.0, "oxygen_bond_angstrom": 1.728, "share_of_its_oxygens_on_Si": 0.04, "share_of_its_oxygens_on_Hf": 0.48}}, "Si_O_Si_bridges": 46, "oxygens_on_one_Si": 4, "O_O_bonds": 0}, "structure_from_the_learned_potentials": {"cell_angstrom": [10.5, 10.5, 32.0], "elements": "O Si O Si O O O O O O Si O Si O O O O Si O Si O O O Si O O Si O O O O Si Si Si O O Si O Si O O O O O O O Si Si Si O Si O Si Si O Si O O O O Si O Si Si O O O O O O Si O O Hf O O O O O O O Hf O O Hf O O Hf Hf Hf Hf O O O O O Hf O O O O O Hf O Hf Hf Hf O Hf O Hf Hf O O O Hf O Hf Hf O O O O Hf O O O O O O Hf O O Hf O O Hf O O Hf Hf O O O O O O O O Tc O O O O Tc O O O Tc O O O Tc O O O O O Na O O Na Na O Tc Na Na O Tc Na", "tags": "100011000101101101011011100110011111000111001110001001111000010000000100112112122211122211122211212112212121122112112112212212222112221121122211111111111111111111111111111111111111", "positions_angstrom": [[1.048, 3.373, 9.903], [8.499, 0.38, 6.337], [6.005, 5.307, 7.929], [9.253, 5.872, 6.872], [6.649, 2.37, 12.016], [6.862, 3.863, 9.954], [2.183, 1.842, 8.117], [8.112, 10.235, 7.78], [0.698, 2.908, 6.197], [6.977, 8.688, 9.168], [9.8, 2.844, 7.044], [8.103, 6.498, 10.423], [0.983, 1.936, 9.174], [5.594, 0.103, 7.31], [2.476, 4.031, 11.849], [8.795, 1.172, 11.082], [1.512, 9.627, 7.786], [3.439, 9.006, 13.677], [10.091, 1.973, 8.381], [8.345, 7.75, 9.36], [4.283, 4.062, 9.618], [7.318, 10.379, 5.325], [6.524, 0.835, 9.766], [3.78, 4.676, 11.06], [3.316, 0.077, 13.746], [7.854, 5.862, 6.039], [1.434, 7.113, 6.022], [10.392, 9.941, 12.291], [2.924, 8.486, 9.69], [1.994, 0.681, 5.757], [9.397, 4.352, 7.41], [10.252, 8.437, 11.59], [10.318, 0.913, 11.512], [0.904, 3.689, 11.477], [9.44, 7.244, 12.449], [3.755, 8.462, 12.108], [5.011, 2.874, 6.122], [5.503, 6.865, 5.821], [4.252, 7.87, 5.829], [4.706, 6.007, 15.555], [1.213, 7.757, 11.468], [0.853, 0.747, 10.26], [9.069, 6.907, 8.135], [4.816, 9.271, 5.113], [9.501, 8.625, 10.158], [3.348, 6.215, 10.852], [6.627, 3.929, 11.58], [2.5, 8.381, 8.178], [2.096, 2.129, 6.513], [8.59, 2.023, 6.314], [2.784, 7.709, 11.09], [5.71, 4.23, 5.541], [5.738, 3.947, 8.805], [8.944, 5.837, 11.678], [7.792, 4.841, 12.28], [7.185, 0.943, 11.317], [10.32, 4.926, 11.596], [1.685, 7.072, 7.642], [0.053, 6.23, 5.904], [9.991, 10.393, 6.031], [1.025, 9.971, 6.256], [5.152, 4.544, 11.962], [6.66, 10.376, 8.492], [6.28, 5.552, 6.328], [3.852, 8.416, 7.296], [5.303, 1.534, 5.24], [3.381, 3.003, 6.088], [5.571, 2.79, 7.666], [1.128, 8.597, 5.428], [6.196, 0.402, 15.411], [5.718, 0.02, 5.687], [2.946, 6.941, 5.337], [9.464, 2.062, 18.961], [7.479, 6.088, 19.52], [6.34, 9.111, 25.067], [9.953, 4.078, 21.441], [3.421, 2.947, 21.87], [6.337, 3.864, 25.068], [8.182, 6.605, 21.298], [8.09, 3.538, 26.879], [8.09, 8.79, 26.88], [4.588, 4.978, 25.362], [4.738, 5.136, 23.131], [1.197, 10.229, 23.275], [0.33, 1.058, 19.955], [9.838, 9.112, 25.063], [1.096, 1.096, 26.826], [8.088, 10.227, 25.353], [10.005, 4.088, 19.319], [2.593, 1.175, 22.765], [9.569, 2.872, 23.079], [9.842, 1.138, 24.872], [4.59, 1.096, 26.826], [2.836, 3.865, 25.069], [0.944, 5.63, 20.248], [1.059, 5.288, 23.16], [4.59, 10.226, 25.354], [10.086, 1.246, 21.776], [1.087, 3.536, 26.887], [5.824, 2.87, 22.001], [7.945, 9.896, 23.125], [6.339, 6.388, 24.877], [2.838, 7.642, 26.458], [8.983, 8.861, 17.957], [2.838, 2.389, 26.454], [9.707, 6.032, 22.465], [9.839, 2.392, 26.454], [5.818, 5.185, 20.611], [7.542, 9.688, 19.737], [1.084, 8.789, 26.881], [1.089, 4.977, 25.361], [3.861, 9.388, 20.644], [5.421, 8.844, 17.045], [2.841, 1.142, 24.866], [10.412, 7.896, 22.447], [1.66, 4.111, 21.585], [4.585, 3.536, 26.882], [2.584, 6.731, 19.696], [6.514, 0.813, 22.476], [9.842, 3.861, 25.067], [8.082, 1.099, 26.824], [1.218, 2.656, 23.044], [1.095, 6.349, 26.83], [1.088, 10.228, 25.353], [9.497, 9.723, 20.416], [2.843, 6.392, 24.874], [2.837, 9.116, 25.072], [9.838, 6.388, 24.876], [8.091, 6.348, 26.832], [3.19, 7.726, 21.411], [9.845, 9.755, 22.444], [6.337, 1.139, 24.868], [4.59, 8.786, 26.88], [6.34, 7.64, 26.458], [7.268, 0.495, 18.264], [8.425, 4.769, 23.341], [9.839, 7.644, 26.456], [0.849, 10.367, 18.209], [2.378, 0.294, 20.882], [6.337, 2.391, 26.452], [8.091, 4.978, 25.359], [4.589, 6.345, 26.836], [7.877, 2.069, 23.153], [7.328, 1.112, 20.661], [4.575, 3.544, 16.696], [2.25, 8.171, 14.271], [3.34, 5.737, 18.046], [7.365, 2.856, 17.277], [6.9, 7.903, 19.202], [4.687, 5.185, 17.018], [10.215, 4.701, 14.809], [7.885, 3.786, 19.71], [0.295, 1.987, 15.358], [6.178, 5.468, 17.859], [6.087, 9.215, 15.549], [9.149, 5.723, 18.603], [3.392, 8.506, 19.023], [5.862, 9.603, 21.033], [0.68, 3.612, 15.716], [0.934, 7.534, 18.42], [5.571, 2.546, 19.206], [4.476, 0.266, 23.009], [4.84, 4.242, 21.683], [7.622, 8.52, 15.408], [0.496, 3.938, 17.43], [6.738, 10.282, 12.245], [0.367, 2.311, 12.238], [5.003, 8.561, 14.248], [2.03, 7.649, 23.242], [2.276, 3.912, 15.26], [1.219, 2.849, 19.995], [0.558, 6.864, 14.381], [1.191, 10.457, 14.484], [0.289, 8.747, 15.976], [0.148, 8.865, 17.658], [6.025, 8.294, 11.856], [6.562, 7.566, 22.842], [3.353, 5.046, 20.742], [7.206, 2.274, 18.849], [5.156, 1.235, 13.537]]}, "structure_after_r2SCAN": {"cell_angstrom": [10.5, 10.5, 32.0], "elements": "O Si O Si O O O O O O Si O Si O O O O Si O Si O O O Si O O Si O O O O Si Si Si O O Si O Si O O O O O O O Si Si Si O Si O Si Si O Si O O O O Si O Si Si O O O O O O Si O O Hf O O O O O O O Hf O O Hf O O Hf Hf Hf Hf O O O O O Hf O O O O O Hf O Hf Hf Hf O Hf O Hf Hf O O O Hf O Hf Hf O O O O Hf O O O O O O Hf O O Hf O O Hf O O Hf Hf O O O O O O O O Tc O O O O Tc O O O Tc O O O Tc O O O O O Na O O Na Na O Tc Na Na O Tc Na", "tags": "100011000101101101011011100110011111000111001110001001111000010000000100112112122211122211122211212112212121122112112112212212222112221121122211111111111111111111111111111111111111", "positions_angstrom": [[1.046, 3.371, 9.899], [8.499, 0.38, 6.337], [6.005, 5.307, 7.929], [9.253, 5.872, 6.872], [6.698, 2.332, 12.029], [6.859, 3.828, 9.952], [2.183, 1.842, 8.117], [8.112, 10.235, 7.78], [0.698, 2.908, 6.197], [6.979, 8.682, 9.159], [9.8, 2.844, 7.044], [8.102, 6.478, 10.416], [0.983, 1.933, 9.178], [5.594, 0.103, 7.31], [2.483, 4.035, 11.832], [8.831, 1.157, 11.067], [1.512, 9.627, 7.786], [3.507, 8.841, 13.786], [10.091, 1.973, 8.381], [8.346, 7.741, 9.368], [4.286, 4.1, 9.612], [7.318, 10.379, 5.325], [6.543, 0.829, 9.767], [3.8, 4.684, 11.075], [3.61, -0.124, 14.132], [7.854, 5.862, 6.039], [1.434, 7.113, 6.022], [10.404, 9.916, 12.278], [2.941, 8.46, 9.688], [1.994, 0.681, 5.757], [9.397, 4.352, 7.41], [10.261, 8.414, 11.604], [10.348, 0.89, 11.525], [0.912, 3.68, 11.474], [9.436, 7.223, 12.449], [3.724, 8.54, 12.132], [5.011, 2.874, 6.122], [5.503, 6.865, 5.821], [4.252, 7.87, 5.829], [4.651, 5.538, 16.104], [1.214, 7.735, 11.436], [0.877, 0.743, 10.261], [9.069, 6.907, 8.135], [4.816, 9.271, 5.113], [9.503, 8.6, 10.167], [3.414, 6.244, 10.932], [6.643, 3.885, 11.584], [2.5, 8.381, 8.178], [2.096, 2.129, 6.513], [8.59, 2.023, 6.314], [2.793, 7.728, 11.118], [5.71, 4.23, 5.541], [5.738, 3.947, 8.805], [8.948, 5.824, 11.675], [7.802, 4.818, 12.271], [7.226, 0.917, 11.311], [10.322, 4.91, 11.601], [1.685, 7.072, 7.642], [0.053, 6.23, 5.904], [9.991, 10.393, 6.031], [1.025, 9.971, 6.256], [5.173, 4.501, 11.962], [6.66, 10.376, 8.492], [6.28, 5.552, 6.328], [3.852, 8.416, 7.296], [5.303, 1.534, 5.24], [3.381, 3.003, 6.088], [5.571, 2.79, 7.666], [1.128, 8.597, 5.428], [6.56, -0.406, 15.564], [5.718, 0.02, 5.687], [2.946, 6.941, 5.337], [9.369, 1.538, 19.503], [7.357, 5.617, 20.074], [6.208, 8.562, 25.631], [9.832, 3.554, 21.987], [3.295, 2.418, 22.442], [6.205, 3.316, 25.632], [8.024, 6.112, 21.862], [7.958, 2.99, 27.443], [7.958, 8.241, 27.444], [4.456, 4.43, 25.926], [4.601, 4.594, 23.701], [1.071, 9.69, 23.838], [0.254, 0.559, 20.525], [9.706, 8.564, 25.627], [0.964, 0.547, 27.391], [7.956, 9.679, 25.918], [9.863, 3.559, 19.882], [2.453, 0.645, 23.335], [9.446, 2.352, 23.641], [9.71, 0.589, 25.436], [4.458, 0.547, 27.39], [2.704, 3.317, 25.633], [0.823, 5.171, 20.883], [0.918, 4.759, 23.719], [4.458, 9.678, 25.918], [9.986, 0.719, 22.327], [0.955, 2.988, 27.451], [5.701, 2.337, 22.625], [7.83, 9.357, 23.686], [6.207, 5.84, 25.441], [2.706, 7.094, 27.022], [8.999, 8.396, 18.344], [2.706, 1.841, 27.018], [9.581, 5.505, 22.992], [9.707, 1.843, 27.019], [5.754, 4.663, 21.237], [7.451, 9.202, 20.285], [0.952, 8.241, 27.445], [0.957, 4.428, 25.925], [3.76, 8.869, 21.282], [5.361, 8.197, 17.137], [2.709, 0.594, 25.43], [10.268, 7.377, 22.992], [1.554, 3.598, 22.151], [4.453, 2.988, 27.446], [2.482, 6.226, 20.301], [6.4, 0.274, 23.031], [9.71, 3.313, 25.632], [7.95, 0.551, 27.388], [1.098, 2.14, 23.611], [0.963, 5.8, 27.394], [0.956, 9.68, 25.917], [9.396, 9.208, 20.951], [2.711, 5.844, 25.438], [2.705, 8.568, 25.636], [9.706, 5.839, 25.441], [7.959, 5.799, 27.396], [3.053, 7.208, 22.015], [9.723, 9.233, 23.001], [6.205, 0.59, 25.432], [4.458, 8.237, 27.444], [6.208, 7.091, 27.023], [7.192, -0.014, 18.783], [8.32, 4.233, 23.889], [9.707, 7.096, 27.02], [0.824, 9.884, 18.792], [2.248, -0.22, 21.446], [6.205, 1.842, 27.016], [7.959, 4.429, 25.923], [4.457, 5.797, 27.4], [7.763, 1.52, 23.722], [7.18, 0.59, 21.208], [4.476, 3.056, 17.233], [2.216, 8.088, 14.272], [3.224, 5.244, 18.588], [7.318, 2.367, 17.779], [6.855, 7.438, 19.641], [4.568, 4.698, 17.558], [10.184, 4.562, 15.359], [7.771, 3.258, 20.247], [0.486, 1.866, 15.647], [6.032, 4.974, 18.433], [6.122, 8.458, 15.666], [9.04, 5.228, 19.202], [3.347, 7.985, 19.641], [5.783, 9.028, 21.603], [0.678, 3.466, 16.224], [0.878, 7.056, 19.004], [5.478, 2.029, 19.69], [4.34, -0.273, 23.523], [4.732, 3.7, 22.251], [7.502, 7.494, 15.517], [0.351, 3.524, 17.939], [6.817, 10.231, 12.229], [0.39, 2.301, 12.234], [4.999, 8.098, 14.267], [1.862, 7.099, 23.824], [2.269, 3.97, 15.96], [1.101, 2.37, 20.536], [0.577, 6.742, 14.722], [1.567, 10.287, 15.141], [0.51, 8.291, 16.507], [0.174, 8.39, 18.169], [6.018, 8.259, 11.869], [6.448, 7.09, 23.429], [3.259, 4.522, 21.293], [7.11, 1.766, 19.337], [5.545, 0.9, 13.87]]}, "run_times": ["melt and quench of 2 cells with the learned potential PET-MAD, 64 runs (180 atoms): 3,535 to 6,091 s each on 4 vCPUs (AMD EPYC).", "r²SCAN relaxation, 128 runs (180 atoms): 208 to 1,401 s each on 16 vCPUs (AMD EPYC, Intel Xeon).", "HSE06 single point (180 atoms): 2,008 s on 16 vCPUs (AMD EPYC)."]}